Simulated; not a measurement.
{"formula": "BaAuIn4", "space_group": "Cmcm", "property": "relaxed structure and formation energy", "method": {"name": "r²SCAN", "program": "dft", "known_error": "On alloys and other crystals with few anions or none in our tests, it missed measured formation enthalpies by 0.05 eV per atom and volumes by 1.5% on average. Its competing phases and elements may have used any of our builds. Put on one zero, their energies agreed within 0.13 meV per atom in nine of ten, but about one magnetic run in fifty ended in another state."}, "notes": ["A learned potential took the relaxation's first steps, and DFT finished it. No distortion of lower symmetry was looked for, except any that an order of spins or orbitals brings, so the crystal may be unstable against one.", "The values with spin–orbit coupling rest on a further run, with no atom moved. All the others leave it out.", "The hull is built from a list of measured and predicted phases of these elements, in the same method. Most of those were relaxed by a learned potential and then loosely by DFT, which in a few left the potential's cell as it was.", "In our tests the cohesive energies of 22 transition metals missed by 0.4 eV per atom on average, and a compound carries its elements' errors in proportion.", "The states at the Fermi level are averaged over about 0.1 eV.", "A label such as In1 counts that element's sites, in the structure's order.", "The formation energy is relative to bcc Ba, fcc Au and tetragonal In.", "Our list of phases has no other structure of this formula, so none was compared."], "structure": {"cell": {"a": 4.766, "b": 17.709, "c": 7.655}, "sites": [["Ba", "4c", 0, 0.3774, 0.25], ["Au", "4c", 0, 0.7241, 0.25], ["In", "4a", 0, 0, 0], ["In", "4c", 0, 0.5676, 0.25], ["In", "8f", 0, 0.1821, 0.0525]], "relaxed_in": "r²SCAN", "before_relaxation": {"source": "a calculated one from the Alexandria database", "space_group": "Cmcm", "cell": {"a": 4.841, "b": 17.821, "c": 7.706}, "sites": [["Ba", "4c", 0, 0.3771, 0.25], ["Au", "4c", 0, 0.7246, 0.25], ["In", "4a", 0, 0, 0], ["In", "4c", 0, 0.567, 0.25], ["In", "8f", 0, 0.1812, 0.0529]]}}, "values": {"formation_energy_eV_per_atom": -0.491, "energy_above_hull_meV_per_atom": 45, "cohesive_energy_eV_per_atom": 3.0, "band_gap_eV": 0.0, "states_at_fermi_level_per_eV_per_atom": 0.29, "unenhanced_sommerfeld_coefficient_mJ_per_K2_per_mol_of_atoms": 0.69, "density_g_per_cm3": 8.16, "volume_Å3_per_atom": 26.92, "magnetic_order": "none", "formation_energy_with_spin_orbit_eV_per_atom": -0.5, "band_gap_with_spin_orbit_eV": 0.0, "states_at_fermi_level_with_spin_orbit_per_eV_per_atom": 0.3, "dimensions_of_bonding": 3, "is_polar": false, "nearest_neighbours_Å": {"Au–In": 2.77, "In–In": 3.02, "Ba–In": 3.37}, "neighbours": {"Ba": "13 In at 3.37 to 3.95 Å and 2 Au at 3.61 Å", "Au": "7 In (1 at 2.77, 2 at 2.85 and 4 at 2.92 Å) and 2 Ba at 3.61 Å", "In1": "6 In (2 at 3.25 and 4 at 3.28 Å) and 4 Ba at 3.75 Å", "In2": "1 Au at 2.77 Å, 8 In (4 at 3.28 and 4 at 3.48 Å) and 3 Ba (1 at 3.37 and 2 at 3.95 Å)", "In3": "3 Au (1 at 2.85 and 2 at 2.92 Å), 6 In (1 at 3.02, 1 at 3.25 and 4 at 3.48 Å) and 3 Ba (2 at 3.49 and 1 at 3.77 Å)"}, "lowest_mixture_of_other_formulas": [{"formula": "BaAuIn3", "space_group": "I4mm", "share_of_atoms": 0.556, "formation_energy_eV_per_atom": -0.616, "structure_is_by_analogy": true}, {"formula": "BaIn4", "space_group": "I4/mmm", "share_of_atoms": 0.278, "formation_energy_eV_per_atom": -0.513, "structure_is_from": "the Materials Project"}, {"formula": "AuIn2", "space_group": "Fm-3m", "share_of_atoms": 0.167, "formation_energy_eV_per_atom": -0.312, "structure_is_from": "the Materials Project"}], "energy_above_that_mixture_meV_per_atom": 45}, "notes_on_the_results": {"notes": ["The relaxed crystal is itself among the listed phases, one from Alexandria.", "No moments survive from a start with parallel spins.", "Its electrons could fill whole bands, but these overlap the next by at least 1.92 eV."]}, "run_times": {"relaxation_and_ground_state": ["The learned potential PET-MAD, first guess at the structure, which DFT may not use (12 atoms): 13 s on 4 vCPUs (AMD EPYC).", "r²SCAN single point, 2 runs (12 atoms): 15 s (135 k-points, light settings) and 22 s (36 k-points, spin-polarised) on 4 vCPUs (AMD EPYC).", "r²SCAN single point, 2 runs (12 atoms): 10 s (135 k-points, spin-polarised, light settings) and 15 s (320 k-points) on 16 vCPUs (AMD EPYC).", "r²SCAN relaxation, 2 runs (12 atoms, 5 steps): 14 s (144 k-points) and 25 s (320 k-points) on 16 vCPUs (AMD EPYC).", "r²SCAN single point with band energies (12 atoms, 160 k-points, bands at 152 k-points): 19 s on 16 vCPUs (AMD EPYC).", "r²SCAN single point with density of states (12 atoms, 72 k-points, 576-point k-mesh for the density of states): 17 s on 16 vCPUs (AMD EPYC).", "r²SCAN+SOC single point with density of states (12 atoms, 72 k-points, 576-point k-mesh for the density of states): 63 s on 16 vCPUs (AMD EPYC).", "Together these used 47 vCPU-minutes."]}}